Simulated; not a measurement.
{"formula": "RbCoRhS3", "space_group": "P2_1/m", "property": "refractive index and optical absorption", "method": {"name": "r²SCAN by independent particles, moved to HSE06's gap, without excitons, local fields, phonons or spin–orbit coupling", "program": "dft", "known_error": "We have no test on magnets, and in our tests on 54 other crystals with direct gaps over 1.2 eV, it missed the refractive index measured below the gap by 3% on average."}, "notes": ["HSE06 can open a false gap in a magnetic chalcogenide, pnictide or intermetallic compound of V, Cr, Fe, Co or Ni that is really a metal, or make a real gap far too wide: in one of our tests three times the measured one.", "The onsets share the error of HSE06's gap. In our tests on 44 magnetic insulators of 3d metals, HSE06 missed the measured gap, mostly an edge of absorption, by 0.7 eV on average, and was usually too wide.", "The remaining notes are on the crystal's structure and ground state.", "A non-collinear magnetic order, of which none was calculated, may be lower.", "r²SCAN's large moments can open a gap in a chalcogenide or pnictide of Fe, Co or Ni that is really a metal, as FeSe is, though a real gap may also be over twice as wide.", "r²SCAN can choose the wrong magnetic order, or give one to a crystal that really has none."], "caution": "Some of these results are doubtful; see the notes after them.", "values": {"refractive_index_at_long_wavelengths": 2.72, "electronic_permittivity": 7.39, "refractive_index_at_589_nm": 3.26, "refractive_index_at_589_nm_by_polarisation": {"at 23° from a": 2.47, "at 39° from b": 3.26, "at 51° from b": 3.88}, "birefringence_at_long_wavelengths": 0.662, "birefringence_at_589_nm": 1.408, "abbe_number": null, "onset_of_direct_absorption_at_1_per_μm_eV": 2.25, "onset_above_band_gap_eV": 0.09, "onset_of_direct_absorption_at_10_per_μm_eV": 2.28, "direct_absorption_at_589_nm_per_μm": 0, "efficiency_of_an_ideal_solar_cell_0.5_μm_thick_by_direct_absorption_percent": 16.7}, "structure": {"cell": {"a": 8.352, "b": 3.648, "c": 9.323, "beta": 115.1}, "sites": [["Rb", "2e", 0.2346, 0.25, 0.2524], ["Co", "2e", 0.0846, 0.25, 0.5998], ["Rh", "2e", 0.6715, 0.25, 0.1511], ["S", "2e", 0.1354, 0.25, 0.8548], ["S", "2e", 0.5226, 0.25, 0.8723], ["S", "2e", 0.7784, 0.25, 0.4425]], "relaxed_in": "r²SCAN", "starting_structure": "a calculated one from the Alexandria database"}, "ground_state": {"method": "r²SCAN", "program": "dft", "energy_above_hull_meV_per_atom": 12, "magnetic_order": "antiferromagnetic"}, "notes_on_the_results": {"notes": ["Every transition is moved up by 1.47 eV, which makes the least direct gap 2.25 eV, as in HSE06. The band gap in HSE06 is 2.16 eV, and without phonons nothing is absorbed between the two.", "The transition across r²SCAN's least direct gap is forbidden or nearly so: its Kane energy 2|p|²/m is under 0.01 eV. No transition at that point up to 3.0 eV higher has a mean Kane energy of 1 eV. But absorption is strong just above that gap, so the transition across the least direct gap doesn't describe the edge.", "The polarisations' onsets lie close together: their spread, from where one reaches 1 per μm to where all do, is 0.04 eV.", "Up to 9 eV, the mean ε₂, smoothed by 0.1 eV, has peaks of 9.7 at 4.1 eV and 5.2 at 7.8 eV.", "The mean index rises by 0.2032 from 656 to 486 nm, for an Abbe number of 11.1, which doesn't count, since the crystal absorbs at or near those wavelengths.", "Sunlight (AM1.5G) offers 11.4 mA/cm² above the band gap of 2.16 eV, of which a film 500 nm thick on a mirror, with no reflection at its front, absorbs 9.8 by direct transitions. With only the radiative loss of a perfect absorber with that gap, a film's efficiency would be 16.7%. That is as uncertain as the absorption near the edge.", "The shift exceeds the gap that it corrects, so the strength of the absorption near the edge is uncertain. Where that absorption is strong, the index is uncertain too, even at long wavelengths. In a magnet one shift for all transitions is crude, and those within an ion's own shell, which colour many such crystals, are missing. Its magnetic order, with its orbitals, has less symmetry than the given structure, and so adds to any difference between polarisations. Domains, or warmth, would average that part out.", "The remaining notes are on the crystal's structure and ground state.", "In its magnetic order, a distortion strains the crystal by up to 1.4% and shifts atoms by up to 0.06 Å, which is averaged out in the structure that is given."]}, "run_times": {"this_property": ["HSE06 single point with band energies (24 atoms, 18 k-points, bands at 8 k-points, spin-polarised): 2.6 min on 32 vCPUs (Intel Xeon).", "r²SCAN single point with independent-particle optics (24 atoms, 84 k-points, 42-point k-mesh for the optics, 259 bands, k·p interpolation between the k-points, spin-polarised): 1.8 min on 16 vCPUs (AMD EPYC).", "r²SCAN single point with independent-particle optics (24 atoms, 84 k-points, 1 k-point for the optics, 75 empty bands, spin-polarised): 2.7 min on 16 vCPUs (Intel Xeon).", "Together these used 2.6 vCPU-hours."]}}